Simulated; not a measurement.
{"formula": "CoTe", "space_group": "P6_3/mmc", "property": "band gap", "method": {"name": "HSE06, without phonons or spin–orbit coupling", "program": "dft", "known_error": "In our tests HSE06 left no gap in two magnets that are measured to have one of about 1 eV or more."}, "notes": ["The calculation keeps the crystal's symmetry, so it could miss a gap that needs orbitals or charges to order, or atoms to pair.", "The remaining notes are on the crystal's structure and ground state.", "A non-collinear magnetic order, of which none was calculated, may be lower.", "r²SCAN can give a metal moments that are too large, or that the real one lacks, and can choose the wrong order.", "r²SCAN puts the magnetic metals Cr, Fe and Co too low in energy beside many of their compounds, so this crystal's energy above the hull may be too high."], "caution": "The crystal's structure or ground state is in some doubt; see the notes after the results.", "values": {"band_gap_eV": 0.0}, "structure": {"cell": {"a": 4.019, "c": 5.336}, "sites": [["Co", "2a", 0, 0, 0], ["Te", "2c", "1/3", "2/3", 0.25]], "relaxed_in": "r²SCAN", "starting_structure": "a calculated one from the Materials Project"}, "ground_state": {"method": "r²SCAN", "program": "dft", "energy_above_hull_meV_per_atom": 86, "band_gap_eV": 0.0, "band_gap_with_spin_orbit_eV": 0.0, "magnetic_order": "antiferromagnetic"}, "notes_on_the_results": {"notes": ["The remaining notes are on the crystal's structure and ground state.", "In its magnetic order, a distortion strains the crystal by up to 1.2% and shifts atoms by up to 0.04 Å, which is averaged out in the structure that is given."]}, "run_times": {"this_property": ["HSE06 single point with band energies, 2 runs (8 atoms, 108 k-points, bands at 7 k-points, spin-polarised): 5.5 to 6.2 min each on 16 vCPUs.", "PBEsol+U single point, 2 runs (8 atoms, 24 k-points, spin-polarised): 6 to 7 s each on 4 vCPUs (AMD EPYC).", "PBEsol+U search for the lowest filling of the orbitals (8 atoms, 24 k-points, spin-polarised, light settings): 16 s on 4 vCPUs (AMD EPYC).", "Together these used 3.2 vCPU-hours."]}}